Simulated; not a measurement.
{"formula": "GdYO2Br2", "space_group": "P4mm", "property": "Bader charges", "method": {"name": "r²SCAN+rVV10, with Bader's analysis of the density", "program": "our DFT code", "known_error": "In our tests on over 100 crystals, our DFT code's and VASP's mean charges of an element differed by 0.01 e in the median, and by about 0.3 e at most, in perchlorates, where our DFT code's match a calculation with all the electrons."}, "notes": ["A Bader charge is not an oxidation state: in a salt it's usually smaller, and in an alloy it also counts how the atoms share the space.", "Our own script averages the atoms' charges, and gives any maximum of the density on a bond between two like atoms of a non-metal or metalloid to those atoms.", "The remaining notes are on the crystal's structure and ground state.", "The gap in r²SCAN+rVV10 is typically 20 to 30% too narrow, by our tests.", "r²SCAN+rVV10 can choose the wrong magnetic order, or give one to a crystal that really has none."], "values": {"mean_charges_e": {"Gd": 2.1, "Y": 2.19, "O": -1.38, "Br": -0.77}, "mean_basin_volumes_Å3": {"Gd": 15.5, "Y": 13.7, "O": 12.2, "Br": 34.0}}, "structure": {"cell": {"a": 3.857, "c": 8.168}, "sites": [["Gd", "1a", 0, 0, 0], ["Y", "1b", 0.5, 0.5, 0.2802], ["O", "2c", 0.5, 0, 0.1438], ["Br", "1a", 0, 0, 0.479], ["Br", "1b", 0.5, 0.5, 0.804]], "relaxed_in": "r²SCAN+rVV10", "starting_structure": "a calculated one from the Open Quantum Materials Database"}, "ground_state": {"method": "r²SCAN+rVV10", "program": "our DFT code", "energy_above_hull_meV_per_atom": 1, "magnetic_order": "antiferromagnetic"}, "run_times": {"this_property": ["Our DFT code, r²SCAN+rVV10 single point with Bader charges (12 atoms, 150 k-points, spin-polarised): 1.9 min on 4 vCPUs (Intel Xeon)."]}}